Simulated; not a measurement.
{"formula": "C20H24N2", "space_group": "P-1", "property": "relaxed structure and formation energy", "method": {"name": "r²SCAN+rVV10", "program": "dft", "known_error": "On molecular and organic crystals with hydrogen in our tests, none with a Hubbard U, it put 14 formation energies 0.1 eV per atom below their measured enthalpies, and made volumes 5% too small, on average. Its competing phases and elements may have used any of our builds. Put on one zero, their energies agreed within 0.13 meV per atom in nine of ten, but about one magnetic run in fifty ended in another state."}, "notes": ["DFT took every step of the relaxation. No distortion of lower symmetry was looked for, except any that an order of spins or orbitals brings, so the crystal may be unstable against one.", "The hull is built from a list of measured and predicted phases of these elements, in the same method. Most of those were relaxed by a learned potential and then loosely by DFT, which in a few left the potential's cell as it was.", "The formation energy leaves out zero-point energy, which matters with so much hydrogen.", "The cohesive energy is relative to free atoms, and not to free molecules.", "An organic compound can lie far above the hull and still keep, since its bonds change only over high barriers.", "The groups are judged by their atoms' distances, and leave out bonds to metals.", "A label such as C1 counts that element's sites, in the structure's order.", "The formation energy is relative to graphite, H₂ molecules and N₂ molecules.", "Our list of phases has no other structure of this formula, so none was compared.", "In a crystal of molecules, the gap in r²SCAN+rVV10 was typically 35 to 45% narrower than by G₀W₀ in our tests."], "caution": "Some of these results are doubtful; see the notes after them.", "structure": {"cell": {"a": 7.45, "b": 7.572, "c": 7.988, "alpha": 71.12, "beta": 84.82, "gamma": 70.49}, "sites": [["C", "2i", 0.0724, 0.2505, 0.4953], ["C", "2i", 0.0763, 0.4215, 0.0621], ["C", "2i", 0.1815, 0.095, 0.2521], ["C", "2i", 0.1903, 0.0831, 0.4306], ["C", "2i", 0.2469, 0.4713, 0.0911], ["C", "2i", 0.2868, 0.9576, 0.9982], ["C", "2i", 0.2957, 0.9408, 0.1894], ["C", "2i", 0.3143, 0.9131, 0.5449], ["C", "2i", 0.4206, 0.7759, 0.3077], ["C", "2i", 0.4296, 0.7604, 0.4849], ["H", "2i", 0.0755, 0.6956, 0.5512], ["H", "2i", 0.0742, 0.2044, 0.6396], ["H", "2i", 0.1275, 0.3749, 0.4486], ["H", "2i", 0.1514, -0.0493, 0.9624], ["H", "2i", 0.2049, 0.5873, 0.1541], ["H", "2i", 0.3072, 0.5321, 0.9644], ["H", "2i", 0.3025, 0.096, 0.9108], ["H", "2i", 0.3213, 0.9036, 0.6826], ["H", "2i", 0.353, 0.3414, 0.1742], ["H", "2i", 0.4008, 0.8372, 0.9692], ["H", "2i", 0.5133, 0.6591, 0.2586], ["H", "2i", 0.4718, 0.3692, 0.4256], ["N", "2i", 0.0492, 0.2553, 0.1333]], "relaxed_in": "r²SCAN+rVV10", "before_relaxation": {"source": "a measured one from the Crystallography Open Database", "space_group": "P-1", "cell": {"a": 7.657, "b": 7.813, "c": 8.131, "alpha": 73.07, "beta": 87.73, "gamma": 69.16}, "sites": [["C", "2i", 0.0729, 0.2476, 0.4897], ["C", "2i", 0.0759, 0.4179, 0.0605], ["C", "2i", 0.1744, 0.1019, 0.2448], ["C", "2i", 0.1877, 0.0857, 0.4209], ["C", "2i", 0.2548, 0.4472, 0.0888], ["C", "2i", 0.2675, 0.9724, 0.9908], ["C", "2i", 0.2825, 0.952, 0.1802], ["C", "2i", 0.3121, 0.9155, 0.5311], ["C", "2i", 0.4062, 0.7852, 0.2949], ["C", "2i", 0.4211, 0.7666, 0.4692], ["H", "2i", 0.051, 0.697, 0.561], ["H", "2i", 0.064, 0.203, 0.609], ["H", "2i", 0.119, 0.345, 0.462], ["H", "2i", 0.139, 0.013, 0.946], ["H", "2i", 0.226, 0.551, 0.147], ["H", "2i", 0.301, 0.501, 0.98], ["H", "2i", 0.313, 0.067, 0.928], ["H", "2i", 0.322, 0.901, 0.653], ["H", "2i", 0.345, 0.335, 0.159], ["H", "2i", 0.347, 0.856, 0.964], ["H", "2i", 0.481, 0.684, 0.251], ["H", "2i", 0.494, 0.348, 0.453], ["N", "2i", 0.04, 0.2663, 0.1295]]}}, "values": {"formation_energy_eV_per_atom": -0.056, "energy_above_hull_meV_per_atom": 134, "cohesive_energy_eV_per_atom": 4.83, "band_gap_eV": 2.61, "gap_is_direct": false, "least_direct_gap_eV": 2.63, "density_g_per_cm3": 1.21, "volume_Å3_per_atom": 8.73, "magnetic_order": "none", "covalent_groups_of_non_metals_per_formula_unit": {"C20H24N2": 1}, "dimensions_of_bonding": 0, "is_polar": false, "nearest_neighbours_Å": {"C–H": 1.08, "C–N": 1.28, "C–C": 1.39}, "neighbours": {"C1, C5 and C6": "3 H at 1.09 to 1.10 Å and 1 C at 1.50 Å", "C2 and C3": "1 N at 1.28 to 1.40 Å and 2 C at 1.41 to 1.50 Å", "C4 and C7": "3 C at 1.39 to 1.50 Å", "C8, C9 and C10": "1 H at 1.08 to 1.09 Å and 2 C at 1.39 Å (C–C–C 120 to 121°)", "H1, H2, H3, H4, H5, H6, H7, H8, H9, H10, H11 and H12": "1 C at 1.08 to 1.10 Å", "N": "2 C at 1.28 and 1.40 Å (122° apart)"}, "lowest_mixture_of_other_formulas": [{"formula": "CH4", "space_group": "I-43m", "share_of_atoms": 0.489, "formation_energy_eV_per_atom": -0.258, "structure_is_from": "the Materials Project"}, {"formula": "C", "share_of_atoms": 0.337}, {"formula": "NH3", "space_group": "P2_13", "share_of_atoms": 0.174, "formation_energy_eV_per_atom": -0.365, "structure_is_from": "the Materials Project"}], "energy_above_that_mixture_meV_per_atom": 134}, "measured": ["Measured at an unlisted temperature: a = 7.657 Å, b = 7.813 Å, c = 8.131 Å, α = 73.07°, β = 87.73° and γ = 69.16° (Kuhn et al., Zeitschrift für Kristallographie - New Crystal Structures 216, 319, 2001; COD 8100963). The relaxed volume is 7.4% smaller. In the measured cell, the relaxed fractional coordinates put every atom but H within 0.19 Å of its measured place, and every H within 0.44 Å. A measured place of H is often rough, above all where it was found with X-rays, which hardly see H and put it too near the atom that it is bonded to.", "Measured: volume 9.43 Å³/atom (293 K, diffraction)."], "notes_on_the_results": {"notes": ["Its volume ends 7% smaller than in the measured structure from which it began. The calculation leaves out thermal and zero-point expansion.", "The strongest bonds, judged by their lengths, form separate C₂₀H₂₄N₂ groups, and the shortest contact between those is H–H at 2.22 Å. Between atoms other than H it is C–C at 3.37 Å.", "Started from a learned potential's guess instead, DFT ends with 44 of the 46 atoms over 0.15 Å from the places that are given, by up to 0.81 Å for H, in a cell that is strained by up to 12%. That is 18 meV lower for all 46 atoms together, though on another k-mesh.", "No moments survive from a start with parallel spins.", "The band gap is indirect, from a point near k = (0.52, 0.28, −0.27) to the zone-boundary point k = (0.5, 0, 0). The least direct gap lies at a point near k = (0.38, 0.07, 0.12). Here k is in the reciprocal axes of the conventional cell."]}, "run_times": {"relaxation_and_ground_state": ["The learned potential PET-MAD, first guess at the structure, which DFT may not use (46 atoms): 39 s on 4 vCPUs (AMD EPYC).", "r²SCAN+rVV10 single point, 2 runs (46 atoms, 3×3×3 k-mesh, spin-polarised): 7 to 10 s each on 16 vCPUs (AMD EPYC).", "r²SCAN+rVV10 relaxation, 7 runs (46 atoms): from 8 s (18 k-points, 3 steps) to 29 s (3×3×3 k-mesh, 16 steps) on 16 vCPUs (AMD EPYC), summing to 2.1 min.", "r²SCAN+rVV10 single point with band energies, 3 runs (46 atoms, 3×3×3 k-mesh): from 7 s (bands at 15 k-points) to 15 s (bands at 121 k-points) on 16 vCPUs (AMD EPYC), summing to 34 s.", "Together these used 50 vCPU-minutes."]}}